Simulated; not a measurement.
{"material": "amorphous SiO₂/largely crystalline HfO₂ with an oxide layer of 50% B and 50% Sc, at 10.9×10¹⁴ cations/cm²", "family": "thinner and thicker dipole layers between amorphous silica and largely crystalline hafnia", "design": {"dopant": "Sc", "codopant": "B", "share": 50, "cations": 12}, "added_cations_1e14_per_cm2": {"B": 5.44, "Sc": 5.44}, "method": "Learned potentials made this structure. NEP89 quenched the two films, and PET-MAD relaxed them, and then, with every mass set to 25 u, melted the middle of the stack at 5000 K, held it at 3200 K for 4.5 ps, cooled it to 1400 K in 9 ps and then to 100 K, and relaxed it. r²SCAN at 500 eV (PAW, Γ point, dipole correction) then relaxed it for up to 12 steps, towards 0.12 eV/Å. Atoms tagged 0 stayed where the potentials put them, and those tagged 2 moved as one body. The undoped stacks' and crystalline oxides' values were calculated beforehand in the DFT code, with the same PAW files. A threshold shift is the vacuum step of a blank, which is the same stack with a layer of HfO₂, less this stack's. The blank's layer has as many cations as this one. What HSE06 adds to the blank is taken from a blank with eight. No cell was tested for whether bonds still join the silica to the hafnia.", "check_against_measurements": "At this dose the method failed its check. With La, Al and Y, mean shifts from the blank were 0.37 V off, where predicting no shift gives 0.29, though the three came out in the measured order. From the stack with no layer, which wasn't the check's zero, they were 0.20 V off. The measured values were interpolated or scaled from other doses, and the other elements and quantities are unchecked at this one. No measured shift was compared for B. Measured with Sc alone, in other stacks: −0.05 V for a whole film of its oxide, with fixed charge taken out (Adachi et al., ECS Transactions 11(4), 157, 2007).", "limits": "There is no silicon channel, gate metal or fixed charge, and the layer was put at the interface by hand. The potentials have no explicit long-range electrostatics. PET-MAD's energies favour large dipoles more than r²SCAN's do, so it probably exaggerates differences between layers. The slab's free faces can set its gap. The melt's height is fixed by an assumed volume for each oxide, which the added thickness mostly repeats.", "note": "This is one small glass. Its step scatters from glass to glass by 0.6 to 1.2 V, depending on the layer, so only the mean of many is a prediction. A state's shares are as the DFT code divides it among the atoms, and another division would give other shares.", "zero_of_the_shifts": "The blank only adds HfO₂ to HfO₂, which should shift nothing, yet its vacuum step lies 0.41 ± 0.05 V from that of the stack with no layer, for an unknown cause. So the zero of these shifts is unsure by about that much, and those from the blank were mostly more negative than the measured ones. This layer's mean shift is negative from the blank and positive from the stack with no layer, so the calculation doesn't show which way it moves a threshold.", "threshold_shift_of_all_cells_V": {"mean": -0.246, "standard_error": 0.081, "cells": 127, "mean_from_the_stack_with_no_layer": 0.161}, "r2SCAN": {"vacuum_step_hafnia_less_silica_eV": -0.941, "slab_gap_eV": 4.214, "highest_filled_state_shares": {"Si": 0.0, "O": 0.95, "Hf": 0.04, "Sc": 0.01, "B": 0.0}, "lowest_empty_state_shares": {"Si": 0.0, "O": 0.35, "Hf": 0.54, "Sc": 0.09, "B": 0.01}, "threshold_shift_V": -0.717, "largest_force_left_eV_per_angstrom": 0.384, "dopants": {"B": {"effective_coordination_number": 2.96, "oxygen_bond_angstrom": 1.371, "share_of_its_oxygens_on_Si": 0.17, "share_of_its_oxygens_on_Hf": 0.67}, "Sc": {"effective_coordination_number": 4.39, "oxygen_bond_angstrom": 2.038, "share_of_its_oxygens_on_Si": 0.29, "share_of_its_oxygens_on_Hf": 0.68}}, "Si_O_Si_bridges": 42, "oxygens_on_one_Si": 12, "O_O_bonds": 0}, "structure_from_the_learned_potentials": {"cell_angstrom": [10.5, 10.5, 30.0], "elements": "Si O Si Si Si O O O O Si O O Si O O O O O Si O O Si O O Si Si O Si O Si O O O O Si O O Si O Si O O O Si Si O Si Si Si O Si O O O Si O O O O O O O O Si O O O O O Si O O Hf O Hf O O O O O O Hf O O O Hf Hf O Hf O O Hf Hf Hf O O Hf O Hf O O Hf Hf Hf O Hf O O O Hf O O Hf Hf Hf O O O O O O Hf O O Hf O O O O O O O O O O Hf O O Hf Hf O O O O O O O O O O O Sc O O O O O B B O Sc O Sc O Sc B B O B Sc O B O Sc", "tags": "000010011100010000011100110110011101101110000110110000111001101111001000221212122212212122222111211121122122221122122121122111222221111112111111111111111111111111111111111111", "positions_angstrom": [[8.664, 9.329, 6.396], [10.185, 8.838, 6.335], [7.684, 6.596, 6.249], [7.259, 2.282, 8.674], [8.866, 8.453, 11.435], [2.057, 10.131, 6.317], [5.978, 1.662, 7.881], [2.679, 5.863, 11.841], [4.439, 7.782, 12.17], [2.79, 2.374, 9.261], [9.453, 3.037, 5.402], [3.985, 9.291, 7.792], [4.941, 5.082, 6.422], [10.156, 0.036, 9.56], [10.035, 4.465, 7.651], [1.264, 8.725, 8.38], [8.048, 9.364, 7.916], [1.68, 3.224, 8.448], [7.469, 8.053, 8.715], [3.641, 10.45, 12.361], [3.55, 7.397, 9.735], [2.307, 0.438, 11.601], [6.226, 5.941, 5.906], [8.746, 0.332, 5.785], [5.225, 4.423, 9.397], [3.891, 6.557, 11.092], [8.416, 2.32, 7.559], [9.065, 0.719, 10.55], [4.109, 3.259, 9.543], [5.539, 1.998, 6.335], [4.389, 0.881, 6.065], [7.626, 5.439, 14.058], [10.341, 8.224, 10.748], [7.746, 1.28, 9.842], [3.386, 0.126, 7.106], [2.367, 1.828, 10.747], [0.532, 4.876, 10.124], [2.026, 5.938, 6.269], [8.679, 10.086, 11.69], [4.855, 9.446, 11.909], [6.703, 3.691, 9.317], [6.88, 1.986, 5.412], [7.811, 8.13, 5.647], [4.512, 8.522, 9.093], [0.859, 4.606, 8.565], [9.701, 1.952, 11.383], [10.473, 1.788, 12.796], [1.22, 8.806, 6.759], [2.412, 5.501, 16.11], [5.058, 5.475, 10.645], [9.922, 4.499, 6.022], [8.8, 5.603, 5.626], [1.813, 5.718, 7.87], [5.887, 7.891, 8.574], [8.873, 6.493, 13.906], [1.591, 6.9, 16.525], [6.101, 9.734, 12.834], [4.932, 5.23, 8.025], [3.539, 5.602, 5.803], [1.964, 9.721, 10.6], [1.1, 0.622, 12.67], [0.9, 5.006, 5.506], [4.95, 9.552, 10.293], [0.67, 9.256, 9.777], [7.821, 8.025, 10.28], [3.319, 5.899, 14.884], [4.967, 3.49, 6.111], [1.839, 7.519, 6.016], [8.945, 0.604, 17.684], [8.409, 1.913, 5.988], [7.998, 6.759, 7.863], [3.024, 1.074, 8.35], [6.283, 5.255, 23.072], [7.395, 3.505, 22.782], [2.204, 4.999, 19.296], [10.116, 0.003, 22.584], [9.134, 3.953, 16.121], [7.725, 1.756, 24.596], [1.437, 4.245, 15.84], [4.916, 1.752, 24.548], [10.115, 3.498, 22.58], [3.619, 0.002, 24.171], [3.781, 8.977, 15.393], [2.146, 0.002, 22.779], [7.396, 0.007, 22.783], [9.817, 10.477, 20.509], [1.031, 1.752, 23.061], [6.517, 3.05, 17.45], [1.033, 8.752, 23.064], [2.474, 8.753, 24.594], [2.474, 1.755, 24.587], [8.871, 3.502, 24.169], [1.033, 5.251, 23.062], [10.301, 3.179, 20.463], [7.957, 8.248, 17.419], [6.012, 1.72, 21.001], [6.284, 8.756, 23.07], [6.08, 8.563, 20.714], [7.264, 7.454, 19.236], [0.53, 1.518, 16.756], [4.867, 0.005, 22.588], [5.001, 0.056, 20.373], [10.434, 7.185, 20.238], [8.87, 0.005, 24.171], [7.727, 5.253, 24.598], [4.315, 7.193, 20.568], [10.168, 1.753, 24.541], [4.917, 5.254, 24.547], [2.145, 7.002, 22.78], [6.28, 1.756, 23.072], [5.219, 9.454, 17.229], [5.287, 6.802, 18.882], [3.619, 7.001, 24.172], [3.617, 3.502, 24.171], [7.106, 10.17, 17.149], [10.114, 7.001, 22.58], [4.917, 8.752, 24.544], [2.312, 7.031, 19.694], [2.474, 5.252, 24.593], [8.744, 6.226, 19.704], [6.062, 5.435, 21.006], [8.873, 7.003, 24.172], [7.727, 8.759, 24.598], [0.683, 5.18, 20.832], [7.044, 2.369, 19.351], [3.475, 0.858, 19.419], [4.866, 7.003, 22.587], [10.169, 5.25, 24.537], [4.866, 3.503, 22.589], [2.146, 3.504, 22.776], [10.169, 8.748, 24.54], [7.976, 9.316, 15.362], [0.804, 8.945, 20.901], [6.512, 0.46, 18.949], [0.755, 1.571, 21.027], [5.642, 2.592, 15.56], [8.8, 3.597, 19.075], [7.395, 7.006, 22.788], [0.046, 2.946, 15.34], [8.963, 5.009, 17.755], [3.888, 2.17, 16.39], [8.838, 8.729, 20.114], [1.31, 3.248, 19.052], [0.525, 0.281, 18.767], [3.774, 5.041, 20.578], [0.369, 5.818, 18.223], [7.235, 5.851, 17.715], [0.685, 3.186, 13.253], [8.738, 1.663, 20.477], [9.473, 1.532, 14.056], [2.852, 9.906, 17.364], [2.626, 1.48, 17.721], [8.974, 7.104, 15.482], [3.271, 5.103, 17.51], [0.464, 8.118, 18.322], [6.053, 6.942, 14.971], [6.193, 2.118, 13.711], [8.298, 8.184, 16.006], [3.973, 9.44, 16.644], [10.2, 5.778, 13.392], [0.926, 4.985, 12.048], [5.424, 3.765, 19.476], [2.12, 9.312, 19.197], [6.733, 0.942, 15.762], [5.496, 4.927, 17.655], [6.507, 5.678, 14.836], [5.111, 4.599, 20.501], [3.587, 9.037, 20.533], [0.823, 7.027, 17.617], [7.283, 0.528, 13.836], [8.587, 7.702, 12.818], [10.278, 0.773, 17.68], [5.852, 4.652, 15.517], [4.315, 7.487, 14.34]]}, "structure_after_r2SCAN": {"cell_angstrom": [10.5, 10.5, 30.0], "elements": "Si O Si Si Si O O O O Si O O Si O O O O O Si O O Si O O Si Si O Si O Si O O O O Si O O Si O Si O O O Si Si O Si Si Si O Si O O O Si O O O O O O O O Si O O O O O Si O O Hf O Hf O O O O O O Hf O O O Hf Hf O Hf O O Hf Hf Hf O O Hf O Hf O O Hf Hf Hf O Hf O O O Hf O O Hf Hf Hf O O O O O O Hf O O Hf O O O O O O O O O O Hf O O Hf Hf O O O O O O O O O O O Sc O O O O O B B O Sc O Sc O Sc B B O B Sc O B O Sc", "tags": "000010011100010000011100110110011101101110000110110000111001101111001000221212122212212122222111211121122122221122122121122111222221111112111111111111111111111111111111111111", "positions_angstrom": [[8.664, 9.329, 6.396], [10.185, 8.838, 6.335], [7.684, 6.596, 6.249], [7.259, 2.282, 8.674], [8.935, 8.49, 11.392], [2.057, 10.131, 6.317], [5.978, 1.662, 7.881], [2.82, 5.787, 11.772], [4.534, 7.801, 12.105], [2.818, 2.391, 9.244], [9.453, 3.037, 5.402], [3.985, 9.291, 7.792], [4.941, 5.082, 6.422], [10.196, 0.068, 9.537], [10.035, 4.465, 7.651], [1.264, 8.725, 8.38], [8.048, 9.364, 7.916], [1.68, 3.224, 8.448], [7.469, 8.053, 8.715], [3.721, 10.471, 12.323], [3.573, 7.398, 9.746], [2.379, 0.453, 11.565], [6.226, 5.941, 5.906], [8.746, 0.332, 5.785], [5.262, 4.433, 9.39], [4.004, 6.559, 11.086], [8.416, 2.32, 7.559], [9.108, 0.76, 10.52], [4.128, 3.285, 9.532], [5.539, 1.998, 6.335], [4.389, 0.881, 6.065], [7.923, 5.457, 13.811], [10.398, 8.265, 10.718], [7.765, 1.288, 9.84], [3.386, 0.126, 7.106], [2.419, 1.848, 10.734], [0.506, 4.914, 10.091], [2.026, 5.938, 6.269], [8.71, 10.121, 11.667], [4.9, 9.444, 11.846], [6.728, 3.696, 9.297], [6.88, 1.986, 5.412], [7.811, 8.13, 5.647], [4.512, 8.522, 9.093], [0.859, 4.606, 8.565], [9.778, 1.98, 11.327], [10.6, 1.832, 12.716], [1.22, 8.806, 6.759], [2.839, 5.866, 15.692], [5.184, 5.508, 10.619], [9.922, 4.499, 6.022], [8.8, 5.603, 5.626], [1.813, 5.718, 7.87], [5.887, 7.891, 8.574], [9.15, 6.532, 13.809], [1.956, 7.228, 16.109], [6.104, 9.571, 12.892], [4.932, 5.23, 8.025], [3.539, 5.602, 5.803], [2.038, 9.746, 10.553], [1.161, 0.602, 12.62], [0.9, 5.006, 5.506], [5.002, 9.594, 10.246], [0.719, 9.3, 9.762], [7.856, 8.047, 10.277], [3.828, 6.393, 14.582], [4.967, 3.49, 6.111], [1.839, 7.519, 6.016], [9.475, 0.724, 17.182], [8.409, 1.913, 5.988], [7.998, 6.759, 7.863], [3.024, 1.074, 8.35], [6.752, 5.581, 22.652], [7.863, 3.831, 22.362], [2.672, 5.323, 18.927], [10.585, 0.329, 22.164], [9.547, 4.204, 15.827], [8.194, 2.082, 24.176], [1.893, 4.597, 15.348], [5.385, 2.079, 24.128], [10.584, 3.824, 22.16], [4.087, 0.328, 23.751], [4.711, 9.287, 15.57], [2.615, 0.328, 22.359], [7.865, 0.333, 22.362], [10.197, 10.77, 20.139], [1.5, 2.078, 22.641], [6.863, 3.188, 17.078], [1.502, 9.078, 22.644], [2.943, 9.08, 24.173], [2.942, 2.081, 24.167], [9.339, 3.829, 23.749], [1.502, 5.577, 22.642], [10.777, 3.478, 20.055], [8.235, 8.352, 17.23], [6.5, 2.071, 20.599], [6.752, 9.083, 22.65], [6.484, 8.83, 20.375], [7.574, 7.535, 19.084], [1.017, 1.812, 16.444], [5.336, 0.331, 22.168], [5.511, 0.416, 19.831], [10.818, 7.469, 19.908], [9.339, 0.331, 23.751], [8.196, 5.58, 24.178], [4.665, 7.626, 20.19], [10.637, 2.08, 24.12], [5.386, 5.58, 24.126], [2.614, 7.328, 22.36], [6.749, 2.082, 22.651], [5.645, 9.907, 17.673], [5.593, 7.121, 18.516], [4.088, 7.328, 23.752], [4.085, 3.828, 23.751], [7.648, 10.352, 16.989], [10.582, 7.328, 22.16], [5.386, 9.078, 24.123], [2.694, 7.376, 19.285], [2.942, 5.578, 24.172], [9.227, 6.441, 19.359], [6.604, 5.829, 20.529], [9.342, 7.329, 23.752], [8.196, 9.085, 24.177], [1.168, 5.486, 20.439], [7.514, 2.779, 18.998], [4.203, 1.571, 19.039], [5.334, 7.329, 22.167], [10.637, 5.577, 24.117], [5.334, 3.829, 22.168], [2.614, 3.83, 22.355], [10.638, 9.074, 24.12], [8.323, 9.344, 15.139], [1.209, 9.258, 20.51], [7.299, 0.826, 18.7], [1.223, 1.878, 20.606], [5.95, 2.642, 15.28], [9.311, 3.892, 18.622], [7.864, 7.332, 22.367], [0.486, 3.23, 15.086], [9.399, 5.387, 17.374], [4.168, 2.436, 16.032], [9.235, 8.975, 19.81], [1.838, 3.553, 18.652], [0.972, 0.543, 18.422], [4.245, 5.46, 20.231], [0.854, 6.06, 17.825], [7.568, 5.95, 17.542], [0.936, 3.208, 13.01], [9.238, 2.02, 20.107], [9.679, 1.712, 14.022], [3.329, 10.279, 17.196], [3.03, 1.89, 17.529], [9.258, 7.102, 15.405], [3.65, 5.434, 17.107], [0.771, 8.367, 17.91], [6.562, 6.976, 14.99], [6.51, 2.062, 13.435], [8.561, 8.234, 15.846], [4.577, 9.813, 16.789], [10.502, 5.874, 13.334], [1.077, 5.005, 11.94], [5.83, 4.152, 19.07], [2.41, 9.466, 18.793], [6.881, 0.885, 15.562], [5.828, 5.156, 17.223], [6.841, 5.707, 14.62], [5.57, 5.035, 20.054], [3.98, 9.482, 20.032], [1.201, 7.292, 17.216], [7.502, 0.468, 13.678], [8.761, 7.752, 12.787], [10.779, 0.993, 17.294], [6.083, 4.697, 15.142], [5.024, 7.928, 14.293]]}, "run_times": ["melt and quench of 2 cells with the learned potential PET-MAD, 64 runs (174 atoms): 3,039 to 5,379 s each on 4 vCPUs (AMD EPYC).", "r²SCAN relaxation, 127 runs (174 atoms): 98 to 826 s each on 16 vCPUs (AMD EPYC, Intel Xeon).", "HSE06 single point, 4 runs (174 atoms): 584 to 919 s each on 16 vCPUs (AMD EPYC, Intel Xeon)."]}